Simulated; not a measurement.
{"formula": "Ca4As3", "space_group": "Pbam", "property": "point defect", "of": {"defect": "Sn on As's site", "site": ["As", "4f", 0, 0.5, 0.1218]}, "method": {"name": "HSE06 supercell at one k-point, with the atoms held where r²SCAN+rVV10 left them after a search in PBEsol, and corrected for its size", "program": "VASP 6.6.1, with our DFT code for the band gap and the permittivities, and pydefect 0.10.1 for the correction", "known_error": "Only two deep acceptors' levels were checked, which were 0.06 and 0.13 eV deeper than measured; it binds localised holes less deeply than our study in r²SCAN, by up to 2 eV in the widest gaps."}, "notes": ["Charges from +1 to −1 were calculated, in a supercell of 56 atoms whose images lie 10.3 Å apart. There, at one mean-value k-point, away from Γ, VASP relaxed ten defect structures with PBEsol, and then, with r²SCAN+rVV10, the best at each charge that the defect held. A relaxation stops, often at its first step in the second functional, once it is predicted to gain under 4 meV more in the first or 8 meV in the second, and that gain is counted. One that runs out of steps may have up to 50 meV left. The size correction (after Kumagai and Oba) uses a static permittivity of 18 to 24 by axis. Of three sites it is on the one that is lowest at a charge of −1, by 0.52 and 1.30 eV in PBEsol. Its other charges were started only there, and on another site its levels may differ. Of the five sites that As has, only three were calculated.", "Only the nearest neighbours are listed, so longer bonds may be left out."], "caution": "The crystal's structure or ground state is in some doubt; see the notes after the results.", "structure": {"cell": {"a": 11.48, "b": 12.018, "c": 10.346}, "sites": [["Ca", "4e", 0, 0, 0.1852], ["Ca", "4g", 0.1014, 0.2929, 0], ["Ca", "4g", 0.2261, 0.5766, 0], ["Ca", "4h", 0.1247, 0.1365, 0.5], ["Ca", "8i", 0.0938, 0.7357, 0.2725], ["Ca", "8i", 0.1762, 0.4338, 0.3235], ["As", "4f", 0, 0.5, 0.1218], ["As", "4g", 0.1394, 0.8571, 0], ["As", "4h", 0.0388, 0.5975, 0.5], ["As", "4h", 0.1354, 0.8864, 0.5], ["As", "8i", 0.1631, 0.1763, 0.2335]], "relaxed_in": "r²SCAN+rVV10", "starting_structure": "a measured one from the Crystallography Open Database"}, "values": {"host_band_gap_eV": 1.13, "stable_charges": [0, -1], "further_charges_may_be_stable": true, "transition_levels": [{"charges": "0/-1", "above_valence_band_eV": 0.15, "below_conduction_band_eV": 0.97}]}, "ground_state": {"method": "r²SCAN+rVV10", "program": "our DFT code", "energy_above_hull_meV_per_atom": 0, "magnetic_order": "none"}, "notes_on_the_results": {"notes": ["VASP then ran HSE06 on two of the defect's structures and on the perfect cell, with the atoms held. Those are the states that were stable in r²SCAN or might become so, and the hybrid hasn't tested any other charge. The valence-band top is the perfect cell's highest level, moved by r²SCAN's step from its k-point to the true top, and the gap of 1.1 eV is HSE06's by our DFT code.", "As the Fermi level rises through the gap, the defect's charge goes from 0 to −1. (0/−1) lies 0.15 eV above the valence-band top and 0.97 eV below the conduction-band bottom. No positive state was found to be stable in the gap (but no starting structure put a second hole into the first one's distortion).", "Counting from the valence-band top, the study from r²SCAN+rVV10's energies, in the same gap, has (0/−1) at 0.22 eV. That study's energy at a charge of 0 isn't plain r²SCAN's, whose self-interaction tends to spread a carrier. The trapped hole's energy is taken from its orbital, as calculated in the same structure without that carrier.", "At a charge of −1, it has 1 As at 2.72 Å and 6 Ca at 3.01 to 3.10 Å, where As had 1 As at 2.52 Å and 6 Ca at 3.02 Å. At a charge of 0, with one unpaired electron and 44% of the atoms' spin on one Sn, it has 1 As at 2.70 Å and 6 Ca at 3.06 to 3.15 Å, where As had 1 As at 2.52 Å and 6 Ca at 3.02 Å.", "The remaining notes are on the crystal's structure and ground state.", "An estimate puts this formula's other structure higher. It rests on a stored DFT result in ABINIT's r²SCAN, shifted by a fit to the scale of our DFT code's r²SCAN+rVV10. Only the shift depends on a structure that a learned potential relaxed.", "At its size, the gap in r²SCAN+rVV10 is typically 20 to 40% too narrow, by our tests, and can be under half the real one."]}, "run_times": {"this_property": ["Our DFT code, r²SCAN single point (56 atoms, 8 k-points): 45 s on 4 vCPUs (AMD EPYC).", "Our DFT code, r²SCAN single point (56 atoms, 36 k-points): 40 s on 16 vCPUs (AMD EPYC).", "Our DFT code, r²SCAN single point with band energies, 2 runs (56 atoms, 3×3×3 k-mesh): 30 s (bands at 8 k-points) and 70 s (bands at 42 k-points) on 16 vCPUs (AMD EPYC).", "Our DFT code, r²SCAN single point with band energies (56 atoms, 3×3×3 k-mesh, bands at 4 k-points): 80 s on 4 vCPUs (Intel Xeon 6975P-C).", "Our DFT code, HSE06 single point with band energies (56 atoms, 4 k-points, bands at 1 k-point): 35 min on 32 vCPUs (Intel Xeon).", "Our DFT code, r²SCAN DFPT Γ-point phonons, permittivity and Born charges with their ground state (56 atoms, 3×3×3 k-mesh, further k-points of its own for the field's response): 28 s on one H100 GPU.", "pydefect, finite-size charge corrections, 21 runs: 2 to 4 s each on 4 vCPUs (AMD EPYC), summing to 58 s.", "Its runs, timed or not, include those on the perfect crystal, and the semilocal search for the defect's structures."]}}